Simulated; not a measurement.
{"formula": "Rb2BrF6", "space_group": "C2/m", "property": "effective masses", "method": {"name": "r²SCAN without spin–orbit coupling or phonons, as the bare bands' conductivity masses, averaged over each edge's carriers at 300 K", "program": "The DFT code and BoltzTraP2 26.3.1"}, "notes": ["A carrier's mass is the harmonic mean over directions.", "The distance to the next band is the least at one k-point, among the states within 0.1 eV of the edge.", "The moments are held in their order, which a real crystal may have lost at 300 K. Another order, even of nearly the same energy, can halve or double a heavy mass.", "Values are capped at 50 mₑ. A heavier mass is only rough, and the interpolation's noise can make it far too light.", "The remaining notes are on the crystal's structure and ground state.", "r²SCAN can choose the wrong magnetic order, or give one to a crystal that really has none."], "caution": "Some of these results are doubtful; see the notes after them.", "values": {"electron_mass_mₑ": "over 50", "electron_masses_by_direction_mₑ": {"at 7° from c": "over 50", "at 7° from the normal to the bc plane": "over 50", "along b": "over 50"}, "electron_density_of_states_mass_mₑ": 29, "effective_density_of_conduction_states_at_300_K_per_cm3": 3.9e+21, "distance_to_the_next_conduction_band_of_its_spin_eV": 1.95, "hole_mass_mₑ": "over 50", "hole_masses_by_direction_mₑ": {"at 2° from a": "over 50", "along b": "over 50", "at 2° from the normal to the ab plane": "over 50"}, "hole_density_of_states_mass_mₑ": 28, "effective_density_of_valence_states_at_300_K_per_cm3": 3.8e+21, "distance_to_the_next_valence_band_of_its_spin_eV": 0.91}, "structure": {"cell": {"a": 11.327, "b": 5.76, "c": 4.737, "beta": 89.44}, "sites": [["Rb", "4i", 0.3236, 0, 0.7172], ["Br", "2a", 0, 0, 0], ["F", "4i", 0.1883, 0, 0.2225], ["F", "8j", 0.0689, 0.2356, 0.7757]], "relaxed_in": "r²SCAN", "starting_structure": "a calculated one from the Alexandria database"}, "ground_state": {"method": "r²SCAN", "program": "dft", "energy_above_hull_meV_per_atom": 54, "magnetic_order": "antiferromagnetic"}, "notes_on_the_results": {"notes": ["Electrons: 180 mₑ at 7° from c, 360 at 7° from the normal to the bc plane and 1600 along b, with a harmonic mean of 340. Their density-of-states mass, with all bands and valleys, is 28.8 mₑ. At the edge's own wavevector, the next band of its spin lies 2.24 eV higher. Among the states within 0.1 eV of the edge, that vertical distance falls to about 1.95 eV.", "Holes: 72 mₑ at 2° from a, 120 along b and 2300 at 2° from the normal to the ab plane, with a harmonic mean of 130. Their density-of-states mass, with all bands and valleys, is 28.3 mₑ. At the edge's own wavevector, the next band of its spin lies 0.98 eV lower. Among the states within 0.1 eV of the edge, that vertical distance falls to about 0.91 eV.", "The gap of these bands, 1.16 eV, is well under HSE06's, 2.34, so their edges may be other states than the real ones, or have other shapes.", "The magnetic cell is twice as large as the crystal's primitive cell. That folds the bands, so the next band can be the same one, brought from another wavevector.", "The remaining notes are on the crystal's structure and ground state.", "Where a spin is spread over several atoms, as here, the gap in r²SCAN was typically about half of HSE06's in our tests."], "on_the_method": {"known_error": "We have no test on magnets or on bands as narrow as its electrons' and holes', whose masses depend strongly on the functional, and whose real carriers often hop as small polarons."}}, "run_times": {"this_property": ["r²SCAN single point with band energies, 4 runs (18 atoms, 120 k-points, spin-polarised): from 8 s (bands at 64 k-points) to 63 s (bands at 320 k-points) on 16 vCPUs, summing to 3.0 min.", "BoltzTraP2, band interpolation and Boltzmann transport (18 atoms, 4 bands, 83 irreducible k-points): 3 s on 4 vCPUs (AMD EPYC).", "Together these used 49 vCPU-minutes."]}}